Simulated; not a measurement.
{"what": "The least recoil energy that knocks O off a surface, as in sputtering and in the ion step of plasma atomic layer etching", "surface": "bare wurtzite ZnO(10-10)", "kick": "It's given to the O atom, along the outward normal.", "series": "Other records change the material, its ending, the modifier, its coverage, the kicked atoms or the angle.", "method": "Born–Oppenheimer molecular dynamics in plane-wave PAW DFT, with r²SCAN in VASP, a cutoff of 400 eV and no dipole correction. It has Γ alone, Gaussian smearing of 0.08 eV, whose free energy it follows, and the PAW files O and Zn.", "search": "The kicked atoms are given one common velocity, and the rest start still, at 0 K. Velocity Verlet moves them on VASP's forces, with no thermostat and a time step that keeps each move under about 0.1 Å. As bonds stretch, the electrons are solved again from spin-polarised starts, and a lower state is taken. A trial near the threshold then goes back to about where that state became the lower. The energy that it still gains is added to the outward motion of the kicked atoms and their ligands. A trial ends once the leading atom has turned back, or has come clear, with whatever it carries, by 2.5 Å more than the covalent radii's sum and at least 4 Å, or by 0.8 Å less once it's over the whole slab and pulled by under 0.2 eV/Å. One that does neither in 1.6 ps or 700 steps, or that nears the slab's next image, counts as not leaving. One that is clear counts as leaving if it has energy to spare. That is its kinetic energy along the normal, less the binding that remains and the numerical drift of the total energy, of which a hot molecule, or one with atoms that weren't kicked, is charged only its rise's share. The binding comes from the slab and the fragment calculated apart, each neutral and as it stands. Kicks are tried until one that takes it off and one that doesn't lie within 6%. That assumes that a stronger kick never does less, which can fail where the atom runs into others or can take them with it. Where that seemed likely, a weaker kick was tried too.", "limits": "This is one site and one direction, and counts only the first flight. What leaves is taken to be neutral, and the electrons stay in their lowest state that was found. Their total spin is free to change, which a real flight may be too quick for, and would then cost more. There are no vibrations, which would spread the threshold, and no spin–orbit coupling, which would lower it for a heavy open-shell atom. It isn't the ion energy at which sputtering begins, since an ion passes on only part of its energy, and that has to be turned outwards.", "check_against_measurements": "Three thresholds in r²SCAN were checked against electron-beam damage. A threshold's largest part is the energy to free an atom, which was checked by 24 elements' cohesive energies, without zero-point or spin–orbit terms. In r²SCAN those are a mean of 0.36 eV (6%) off, and the differences between elements 0.51 eV (25%), of which 94% have the right sign. The three thresholds meet the marks that were set beforehand, and those differences miss theirs, of 20%. Neither check has a surface of this sort, so it's unchecked.", "slab": "Zn₆₄O₆₄, over 134 Å². The slab was cut from the bulk crystal, with 4 bilayers, of which the lowest 2 are held. Its back is bare and relaxed. Its lattice is r²SCAN+rVV10's, from our DFT code. Its free atoms were relaxed in r²SCAN in VASP, to a largest force of 0.03 eV/Å.", "threshold_in_r²SCAN": {"eV": 7.81, "between_eV": [7.598, 8.016], "found": "as the middle of those two kicks, to within 2.7%", "the_O_leaves_just_above_it_as": "O", "ratio_to_the_frozen_removal_energy": 1.13}, "the_kicked_atoms": {"about": "In r²SCAN, before the kick. Bonds are judged by distance, up to 1.25 times the covalent radii's sum, but none is counted between a compound's cations, and only one for an H on a non-metal. Bader's charges scatter by about 0.1 e between like atoms.", "kicked_mass_Da": 16.0, "depth_of_the_O_under_the_highest_atom_Å": 0.99, "bonds_to_the_rest_Å": {"O–Zn": [1.92, 1.92, 1.98, 2.03]}, "Bader_charges_e": {"the_kicked_O": -1.25, "mean_of_the_atoms_that_hold_it": {"Zn": 1.24}}, "the_slab's_gap_on_these_k_points_eV": 1.25}, "frozen_removal_energy": {"about": "The energy to take the kicked atoms far away with every atom frozen, theirs and the slab's, as single points on the r²SCAN structure. The slab and the free atoms are each neutral, and each the lowest that a few starting spins led to. The other methods start from r²SCAN's electronic states, and only rVV10 has long-range dispersion. Nothing relaxes, so it's more than a desorption energy.", "eV": {"r²SCAN": 6.89, "r²SCAN+rVV10": 6.99, "PBEsol": 7.06, "RPBE": 5.91, "HSE06": 6.58}, "the_methods": "agree that it costs energy", "spread_eV": 1.16, "spread_%_of_r²SCAN's": 16.8, "moments_in_r²SCAN_μB": {"free O": 2, "the slab that is left": 0.0}}, "trials_in_r²SCAN": [{"kick_eV": 7.598, "outcome": "the O turned back", "after_fs": 129, "steps_calculated": 63, "highest_rise_Å": 3.94, "gained_by_changes_of_spin_state_eV": 0.06, "drift_of_the_total_energy_%_of_the_kick": 1.8}, {"kick_eV": 8.016, "outcome": "O leaves", "after_fs": 93, "steps_calculated": 53, "highest_rise_Å": 4.46, "kinetic_energy_along_the_normal_eV": 0.41, "binding_that_remains_eV": 0.09, "spare_eV": 0.19, "gained_by_changes_of_spin_state_eV": 0.07, "drift_of_the_total_energy_%_of_the_kick": 1.6}, {"kick_eV": 9.945, "outcome": "O leaves", "after_fs": 57, "steps_calculated": 64, "highest_rise_Å": 4.38, "kinetic_energy_along_the_normal_eV": 2.65, "binding_that_remains_eV": 0.08, "spare_eV": 2.44, "drift_of_the_total_energy_%_of_the_kick": 1.2}], "the_slowest_flight_that_left": {"about": "In r²SCAN, after the kick of 8.016 eV. The rise, the kinetic energy and the pull are along the normal, for the centre of mass of the kicked atoms with any ligands that hung on them, less any that have broken away. Their moment is that within the PAW spheres, which hold only part of it.", "columns": ["fs", "rise_Å", "kinetic_energy_eV", "the_cell's_potential_energy_eV", "pull_back_eV_per_Å", "moment_μB"], "rows": [[5.56, 0.54, 7.4, 0.65, 1.53, 0.0], [11.4, 1.08, 6.6, 1.41, 1.76, 0.0], [16.59, 1.52, 5.49, 2.46, 3.31, 0.0], [23.8, 2.05, 3.44, 4.4, 3.74, 0.36], [33.14, 2.58, 2.15, 5.58, 1.84, 1.09], [42.72, 3.02, 1.42, 6.06, 1.43, 1.23], [57.2, 3.54, 0.83, 6.47, 0.83, 1.36], [74.89, 4.04, 0.53, 6.75, 0.41, 1.47]], "hardest_pull_eV_per_Å": 4.28, "at_a_rise_of_Å": 1.96, "as_O_comes_clear": {"angle_from_the_normal_deg": 18, "kinetic_energy_of_its_sideways_motion_eV": 0.04, "kinetic_energy_of_the_slab_eV": 0.75, "largest_move_of_an_atom_of_the_slab_Å": 0.55}}, "least_energy_of_a_particle_that_could_give_the_kick": {"about": "By the kinematics of one elastic head-on collision, from the r²SCAN threshold. They hold only for one direct hit from behind the atom, as by an electron that has crossed a thin foil, and aren't thresholds for a plasma's ions.", "an_ion_eV": {"He": 12.2, "Ne": 7.91, "Ar": 9.56, "Kr": 14.5, "Xe": 20.2}, "an_electron_keV": 54.1}, "tests_of_the_method": {"The frozen removal energy in r²SCAN on a shifted 2×2 mesh": {"eV": 7.13, "difference_eV": 0.24, "difference_%": 3.5}}, "structure": {"about": "In Å, with atoms counted from 0.", "cell": [[12.903, 0.0, 0.0], [0.0, 10.392, 0.0], [0.0, 0.0, 23.3]], "symbols": ["Zn", "Zn", "Zn", "Zn", "Zn", "Zn", "Zn", "Zn", "O", "O", "O", "O", "O", "O", "O", "O", "Zn", "Zn", "Zn", "Zn", "Zn", "Zn", "Zn", "Zn", "O", "O", "O", "O", "O", "O", "O", "O", "Zn", "Zn", "Zn", "Zn", "Zn", "Zn", "Zn", "Zn", "O", "O", "O", "O", "O", "O", "O", "O", "Zn", "Zn", "Zn", "Zn", "Zn", "Zn", "Zn", "Zn", "O", "O", "O", "O", "O", "O", "O", "O", "Zn", "Zn", "Zn", "Zn", "Zn", "Zn", "Zn", "Zn", "O", "O", "O", "O", "O", "O", "O", "O", "Zn", "Zn", "Zn", "Zn", "Zn", "Zn", "Zn", "Zn", "O", "O", "O", "O", "O", "O", "O", "O", "Zn", "Zn", "Zn", "Zn", "Zn", "Zn", "Zn", "Zn", "O", "O", "O", "O", "O", "O", "O", "O", "Zn", "Zn", "Zn", "Zn", "Zn", "Zn", "Zn", "Zn", "O", "O", "O", "O", "O", "O", "O", "O"], "positions": [[1.607, 5.359, 2.344], [1.607, 0.163, 2.344], [4.833, 5.359, 2.344], [4.833, 0.163, 2.344], [8.059, 5.359, 2.344], [8.059, 0.163, 2.344], [11.284, 5.359, 2.344], [11.284, 0.163, 2.344], [1.611, 1.972, 2.0], [1.611, 7.168, 2.0], [4.837, 1.972, 2.0], [4.837, 7.168, 2.0], [8.062, 1.972, 2.0], [8.062, 7.168, 2.0], [11.288, 1.972, 2.0], [11.288, 7.168, 2.0], [12.901, 2.578, 2.815], [12.901, 7.774, 2.815], [3.224, 2.578, 2.815], [3.224, 7.774, 2.815], [6.45, 2.578, 2.815], [6.45, 7.774, 2.815], [9.676, 2.578, 2.815], [9.676, 7.774, 2.815], [12.897, 4.541, 2.964], [12.897, 9.737, 2.964], [3.22, 4.541, 2.964], [3.22, 9.737, 2.964], [6.446, 4.541, 2.964], [6.446, 9.737, 2.964], [9.672, 4.541, 2.964], [9.672, 9.737, 2.964], [-0.001, 5.179, 4.878], [-0.001, 10.376, 4.878], [3.225, 5.179, 4.878], [3.225, 10.376, 4.878], [6.45, 5.179, 4.878], [6.45, 10.376, 4.878], [9.676, 5.179, 4.878], [9.676, 10.376, 4.878], [0.003, 1.941, 4.765], [0.003, 7.137, 4.765], [3.228, 1.941, 4.765], [3.228, 7.137, 4.765], [6.454, 1.941, 4.765], [6.454, 7.137, 4.765], [9.68, 1.941, 4.765], [9.68, 7.137, 4.765], [1.616, 2.556, 5.675], [1.616, 7.752, 5.675], [4.841, 2.556, 5.675], [4.841, 7.752, 5.675], [8.067, 2.556, 5.675], [8.067, 7.752, 5.675], [11.293, 2.556, 5.675], [11.293, 7.752, 5.675], [1.612, 4.53, 5.758], [1.612, 9.726, 5.758], [4.838, 4.53, 5.758], [4.838, 9.726, 5.758], [8.064, 4.53, 5.758], [8.064, 9.726, 5.758], [11.289, 4.53, 5.758], [11.289, 9.726, 5.758], [1.612, 5.161, 7.647], [1.612, 10.357, 7.647], [4.838, 5.161, 7.646], [4.838, 10.357, 7.647], [8.063, 5.161, 7.647], [8.063, 10.358, 7.647], [11.289, 5.161, 7.647], [11.289, 10.357, 7.647], [1.612, 1.941, 7.566], [1.612, 7.137, 7.566], [4.837, 1.94, 7.566], [4.838, 7.137, 7.566], [8.063, 1.941, 7.566], [8.063, 7.136, 7.566], [11.289, 1.941, 7.565], [11.289, 7.137, 7.566], [-0.001, 2.588, 8.458], [-0.001, 7.785, 8.458], [3.225, 2.588, 8.458], [3.225, 7.785, 8.458], [6.45, 2.588, 8.457], [6.451, 7.784, 8.458], [9.677, 2.589, 8.457], [9.676, 7.784, 8.458], [-0.001, 4.548, 8.571], [-0.001, 9.744, 8.571], [3.225, 4.547, 8.571], [3.225, 9.744, 8.571], [6.45, 4.548, 8.571], [6.451, 9.744, 8.571], [9.676, 4.548, 8.571], [9.676, 9.743, 8.571], [12.902, 5.169, 10.527], [-0.001, 10.365, 10.527], [3.225, 5.169, 10.527], [3.225, 10.365, 10.527], [6.452, 5.169, 10.527], [6.45, 10.365, 10.527], [9.676, 5.169, 10.527], [9.677, 10.365, 10.527], [-0.002, 1.943, 10.379], [12.902, 7.139, 10.379], [3.225, 1.943, 10.379], [3.224, 7.139, 10.379], [6.449, 1.943, 10.378], [6.451, 7.139, 10.379], [9.677, 1.943, 10.378], [9.675, 7.139, 10.379], [1.611, 2.751, 11.026], [1.612, 7.949, 11.026], [4.837, 2.754, 11.026], [4.838, 7.946, 11.026], [8.063, 2.749, 11.026], [8.063, 7.95, 11.025], [11.289, 2.753, 11.025], [11.289, 7.947, 11.026], [1.612, 4.568, 11.366], [1.612, 9.766, 11.366], [4.838, 4.57, 11.367], [4.838, 9.763, 11.366], [8.064, 4.566, 11.364], [8.063, 9.767, 11.367], [11.289, 4.57, 11.367], [11.29, 9.764, 11.366]], "held_atoms": [0, 1, 2, 3, 4, 5, 6, 7, 8, 9, 10, 11, 12, 13, 14, 15, 16, 17, 18, 19, 20, 21, 22, 23, 24, 25, 26, 27, 28, 29, 30, 31, 32, 33, 34, 35, 36, 37, 38, 39, 40, 41, 42, 43, 44, 45, 46, 47, 48, 49, 50, 51, 52, 53, 54, 55, 56, 57, 58, 59, 60, 61, 62, 63], "kicked_atoms": [104], "direction_of_the_kick": [0, 0, 1], "moves_of_over_0.2_Å_by_the_end_of_the_trial_at_8.016_eV": {"Zn 97": [0.0, 0.25, 0.22], "O 104": [0.0, 0.21, 4.46], "O 106": [-0.15, 0.03, 0.13], "O 110": [0.15, 0.03, 0.14], "Zn 112": [-0.31, -0.24, 0.39], "Zn 118": [0.3, -0.24, 0.39]}}, "run_times": ["r²SCAN relaxation in VASP (128 atoms): 936 s on 32 vCPUs (AMD EPYC).", "single point in VASP (r²SCAN), 6 runs (127 to 128 atoms): 194 to 816 s each on 32 vCPUs (AMD EPYC, Intel Xeon).", "single points of a free atom or molecule in VASP, in several spin states (r²SCAN) (1 atoms): 37 s on 16 vCPUs (AMD EPYC).", "a leg of a r²SCAN trajectory in VASP, 8 runs (128 atoms): 1,895 to 7,160 s each on 32 vCPUs (AMD EPYC, Intel Xeon).", "single points in VASP (r²SCAN, r²SCAN+rVV10, PBEsol, RPBE), 2 runs (127 to 128 atoms): 423 to 1,244 s each on 32 vCPUs (AMD EPYC, Intel Xeon).", "single points of a free atom or molecule in VASP, in several spin states (r²SCAN, r²SCAN+rVV10, PBEsol, RPBE) (1 atoms): 45 s on 16 vCPUs (AMD EPYC).", "r²SCAN single point in VASP, with Bader's charges by critic2 (128 atoms): 149 s on 32 vCPUs (AMD EPYC).", "single points in VASP (r²SCAN, HSE06), 2 runs (127 to 128 atoms): 1,143 to 1,952 s each on 32 vCPUs (AMD EPYC).", "single points of a free atom or molecule in VASP, in several spin states (r²SCAN, HSE06) (1 atoms): 55 s on 16 vCPUs (AMD EPYC)."]}